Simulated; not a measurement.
{"formula": "CaNiCuGe2", "space_group": "I-4m2", "property": "optical response and colour of a metal", "method": {"name": "r²SCAN", "program": "dft", "known_error": "In our tests on 21 metals, its reflectance near 633 nm missed the measured one by 4 percentage points in the median, but by 19 to 28 in copper, TiN and AuAl₂, and in an earlier test by 38 in VN."}, "notes": ["The spectrum is that of independent particles, without local fields or spin–orbit coupling. The free electrons' damping isn't calculated, but taken as 0.1 eV. The transitions between bands are smeared by 0.1 eV, and their lifetimes, which would smooth peaks and dips, are left out.", "A reflectance is a flat surface's at normal incidence, and the colour is that of its mirror reflection in daylight. They and ε are means over polarisations. The film is free-standing and has that mean ε, and the sunlight is AM1.5G. The sphere is far smaller than the wavelength, and a value for a range is a mean over photon energy. The dip is the lowest clear local minimum from 390 to 750 nm, and its place is only rough.", "r²SCAN puts the filled d bands of Cu too high, so any transitions from them begin too low, in a true metal by some tenths of an eV.", "The lowest plasmon is taken as the first energy at which ε₁ rises through zero with an ε₂ under 2, or under 5 if that zero is sharp. The strongest peak of energy loss can lie far higher. Over 8 eV ε₁ often grazes zero, so the plasmon can be many eV wide, and another zero could have counted. Its energy hasn't been tested against measurement."], "structure": {"cell": {"a": 4.098, "c": 9.994}, "sites": [["Ca", "2a", 0, 0, 0], ["Ni", "2c", 0, 0.5, 0.25], ["Cu", "2d", 0, 0.5, 0.75], ["Ge", "4e", 0, 0, 0.3718]], "relaxed_in": "r²SCAN", "starting_structure": "a calculated one from the Open Quantum Materials Database"}, "values": {"unscreened_plasma_energy_of_free_electrons_eV": 5.62, "least_unscreened_plasma_energy_over_polarisations_eV": 5.38, "polarisation_of_plasmon_and_onset": "along c", "lowest_plasmon_eV": 15.24, "interband_onset_eV": null, "reflectance_percent": {"450 nm": 45, "550 nm": 30, "633 nm": 38, "650 nm": 44}, "permittivity_at_633_nm": {"ε1": -1.1, "ε2": 5.8}, "dip_in_reflectance": {"wavelength_nm": 580, "reflectance_percent": 27}, "interband_ε2": {"0.5 eV": 36, "0.75 eV": 24, "1 eV": 15, "1.25 eV": 11, "1.5 eV": 9.3, "2 eV": 5.3, "3 eV": 13, "5 eV": 8.0}, "plasmonic_quality_−ε1/ε2_at_633_nm": 0.19, "colour_CIELAB": {"L*": 64, "a*": 6, "b*": -15, "C*": 16}, "sunlight_absorbed_by_an_opaque_piece_percent": 41, "daylight_through_a_10_nm_film_percent": 48, "width_of_hyperbolic_range_eV": 0.0, "absorption_of_a_small_sphere_in_water_um2_per_um3": {"400 to 700 nm": 20, "700 to 1350 nm": 8.8}, "mean_interband_ε2_from_800_to_2500_nm": 17}, "ground_state": {"method": "r²SCAN", "program": "dft", "energy_above_hull_meV_per_atom": 17, "magnetic_order": "none"}, "notes_on_the_results": {"notes": ["The free electrons' plasma energy is 5.62 eV (5.4 across c and 6.1 along c). The plasmon is given for light polarised along c, where the crystal conducts best. That polarisation's ε₁ first rises through zero at 1.98 eV, but with an ε₂ of 5.8 that is too damped to count as a plasmon. The lowest zero that is sharp, or has little loss, is the plasmon at 15.24 eV.", "Up to 8 eV, the mean ε₂ of the transitions between bands has a local peak of 13 at 2.7 eV. For light polarised along c, the ε₂ of the transitions between bands is already over 1 at 0.3 eV, the lowest energy that is looked at, so no onset is given. A clear window, in which it stays under 1 just above the plasmon, is looked for only where the plasmon lies under 5 eV.", "At 633 nm, depending on the polarisation, it reflects 40% across c and 35% along c, a contrast of 5 points.", "Between 0.5 and 5 eV, a small sphere of it in water absorbs with its most prominent peak at 1.89 eV, where its cross-section for each volume is 32 μm² per μm³ and ε is −2.0 + 5.5i for the polarisation that absorbs most. By 5 eV that cross-section has risen further, to 55. The sphere's plasmon needs ε₁ near −3.5 and a small ε₂.", "From 2.65 eV to 3.09 eV, ε₁ is negative for one polarisation and positive for another, and that is the widest of several such stretches. But to count as hyperbolic it has to be larger in size than ε₂ in both, and no such range is 0.05 eV wide. Within that stretch it comes nearest at 2.90 eV, where ε is 2.6 + 14i across c and −2.3 + 13i along c."]}, "run_times": {"this_property": ["r²SCAN single point with independent-particle optics (5 atoms, 864 k-points, 75 bands, k·p interpolation between the k-points): 63 s on 4 vCPUs (AMD EPYC)."]}}